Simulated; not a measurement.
{"formula": "Rb2YNpS4", "space_group": "P2/m", "property": "band gap", "method": {"name": "HSE06, without phonons or spin–orbit coupling", "program": "dft", "known_error": "We have no test on such magnets, and in our tests on four magnetic dioxides of actinides HSE06 missed the measured gap by 0.3 eV on average."}, "notes": ["Whether the gap is direct is judged in the zone of the magnetic cell, which is twice as large as the crystal's primitive cell and folds its bands.", "Spin–orbit coupling, which is left out, splits a partly filled f shell, and may change this gap markedly.", "The remaining notes are on the crystal's structure and ground state.", "A partly filled 5f shell has several states in r²SCAN, and a calculation can end in one that is up to 0.1 eV per atom above the lowest, with another gap and another ranking of the magnetic orders.", "The ground state's moments on neptunium are the spins alone, without the orbital moments that spin–orbit coupling brings. The real moments on neptunium, and their order, may be quite different, or they may vanish.", "r²SCAN puts the filled 5f levels of neptunium too high and the empty ones too low, so the real gap may be much wider than r²SCAN's.", "r²SCAN+rVV10 can choose the wrong magnetic order, or give one to a crystal that really has none."], "caution": "Some of these results are doubtful; see the notes after them.", "values": {"band_gap_eV": 2.02, "gap_type": "direct", "least_direct_gap_eV": 2.02, "band_gap_with_spin_orbit_eV": null}, "structure": {"cell": {"a": 7.12, "b": 4.11, "c": 7.974, "beta": 107.34}, "sites": [["Rb", "1a", 0, 0, 0], ["Rb", "1e", 0.5, 0.5, 0], ["Y", "1f", 0, 0.5, 0.5], ["Np", "1g", 0.5, 0, 0.5], ["S", "2m", 0.2261, 0, 0.695], ["S", "2n", 0.262, 0.5, 0.3034]], "relaxed_in": "r²SCAN+rVV10", "starting_structure": "a calculated one from the Alexandria database"}, "ground_state": {"method": "r²SCAN+rVV10", "program": "dft", "energy_above_hull_meV_per_atom": 3, "band_gap_eV": 1.0, "band_gap_with_spin_orbit_eV": 0.83, "magnetic_order": "antiferromagnetic"}, "notes_on_the_results": {"notes": ["HSE06's state is the lower of two that were found with the d or f orbitals filled differently, by 5 meV per atom.", "HSE06 with spin–orbit coupling isn't set up here for magnets. The change that the coupling makes in r²SCAN+rVV10 would leave a gap of 1.85 eV, but what it does to this partly filled shell there needn't hold in HSE06."]}, "run_times": {"this_property": ["HSE06 single point with band energies (16 atoms, 24 k-points, bands at 6 k-points, spin-polarised): 17 min on 16 vCPUs (Intel Xeon).", "HSE06 single point with band energies (16 atoms, 24 k-points, bands at 6 k-points, spin-polarised): 12 min on 32 vCPUs (AMD EPYC).", "PBEsol+U single point, 3 runs (16 atoms, 6 k-points, spin-polarised): 7 to 49 s each on 4 vCPUs (AMD EPYC), summing to 69 s.", "PBEsol+U search for the lowest filling of the orbitals (16 atoms, 6 k-points, spin-polarised, light settings): 13 s on 4 vCPUs (AMD EPYC).", "Together these used 11 vCPU-hours."]}}